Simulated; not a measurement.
{"formula": "MgRu2Si", "space_group": "Fm-3m", "property": "orbital make-up of the electronic states", "method": {"name": "r²SCAN, with Löwdin's projections of the states", "program": "our DFT code", "known_error": "In our tests on 61 crystals, our DFT code and VASP agreed within 0.05 eV on a centre and 1 point on a share nine times in ten, but another choice of orbitals often changes a share by 10 to 60% of itself, and typically moves a centre by 0.1 eV, or by 0.3 for an early metal's d and 0.7 for a metal's p."}, "notes": ["Our DFT code projects the states on free atoms' orbitals, made orthogonal by Löwdin's method, and our own script averages over energy, so counts and shares are approximate.", "A shell's centre is the mean energy of the middle 80% of its filled states, over all its element's atoms, and its marks are the means around their 10% and 90% points. Its count includes its share of the bonds, so a formally empty shell has one too.", "Energies are from the Fermi level, and states are counted down to −12 eV, or −17 for Si 3p. A shell may have gaps between its marks, so its centre is a mean and needn't be a level. Weight in a distant band can pull a mark far out, and the centre too.", "Densities of states are of both spins, and are converged to about 5%, except beside narrow peaks and in dips. Those at the Fermi level are averaged over about 0.1 eV, so beside a steep edge they take in its tail.", "The rest of the states lies in shells that aren't named, such as most elements' outer s, or in no orbital, as between the atoms. Most metals' empty p shells aren't projected on, so their neighbours' counts and shares take in part of that weight."], "caution": "The crystal's structure or ground state is in some doubt; see the notes after the results.", "structure": {"cell": {"a": 5.95}, "sites": [["Mg", "4a", 0, 0, 0], ["Ru", "8c", 0.25, 0.25, 0.25], ["Si", "4b", 0.5, 0.5, 0.5]], "relaxed_in": "r²SCAN", "starting_structure": "a calculated one from the Alexandria database"}, "values": {"filled_shells": {"Ru 4d": {"electrons_per_atom": 7.7, "centre_eV": -2.11, "lower_mark_eV": -4.7, "upper_mark_eV": -0.5}, "Si 3p": {"electrons_per_atom": 2.9, "centre_eV": -4.13, "lower_mark_eV": -5.8, "upper_mark_eV": -1.6}}, "states_at_the_fermi_level_per_eV_per_atom": 0.8, "mean_states_per_eV_per_atom_in_ranges_from_the_fermi_level": {"−1.5 to 0 eV": 1.23, "−0.3 to 0 eV": 0.88, "0 to 0.3 eV": 0.66, "0 to 1.5 eV": 0.28}, "shares_at_the_fermi_level_percent": {"Ru 4d": 86, "Si 3p": 5, "the rest": 8}, "states_at_the_fermi_level_per_eV_per_atom_of_its_element": {"Ru 4d": 1.39, "Si 3p": 0.17}}, "ground_state": {"method": "r²SCAN", "program": "our DFT code", "energy_above_hull_meV_per_atom": 70, "magnetic_order": "none"}, "notes_on_the_results": {"notes": ["Within 1.5 eV of the Fermi level the density of states, per eV and atom and averaged over about 0.1 eV, is highest (1.58) at −1.15 eV. It stays above half of that from −1.93 to +0.03 eV, which reaches beyond those 1.5 eV. Within 1.5 eV of the Fermi level it is lowest (0.11) at the upper end of that range.", "The remaining notes are on the crystal's structure and ground state.", "Another structure of this formula, one from OQMD in space group Cmcm, lies 49 meV per atom below the crystal."]}, "run_times": {"this_property": ["Our DFT code, r²SCAN single point with density of states (4 atoms, 10×10×10 k-mesh, 19×19×19 k-mesh for the density of states): 14 s on 4 vCPUs (Intel Xeon)."]}}